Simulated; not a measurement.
{"material": "amorphous Ge₃₈Ga₃₀Te₃₂", "family": "selector and phase-change alloys", "design": {"base": "Te", "second": "Ge", "second_percent": 38, "third": "Ga", "third_percent": 30, "fourth": null, "fourth_percent": 0}, "nominal_atomic_percent": {"Ga": 30.0, "Ge": 38.0, "Te": 32.0}, "method": "One cell of this glass, which learned potentials quenched from the melt and DFT then relaxed. One cell's values scatter about the glass's. The melts were cooled under a load, which was chosen to bring six trial glasses near their measured densities. So fast a quench leaves more disorder than a real glass has, and the composition may really crystallise or unmix. VASP then calculated the cells in r²SCAN+rVV10 at one k-point, without spin. A cell counts as relaxed if no force is over 0.15 eV/Å. A learned potential proposes how the ions follow a strain or a field, and directions in which it slides are pinned. That can leave one cell's modulus a fifth too high. The moduli are Voigt's averages, an upper bound. Neighbours are counted within 0.4 Å of the sum of their covalent radii but not across four-membered rings, and their means are over the atoms. The mean bond length averages each kind of bond's median. The formation energy is from the elements' crystals and molecules, whose runs had their own cutoff and k-meshes, with no correction. The electrons' responses are plain r²SCAN's. The spectrum is of independent electrons on a finer mesh, with the empty bands raised by HSE06's shift. Tauc's line is fitted where α is 100,000 to 400,000 per cm. The index is at 1550 nm, from that spectrum alone. The index leaves out the defects' absorption, below the Tauc gap or under 0.25 eV in r²SCAN. A nearly gapless cell's index can be a fifth from the others'.", "check_against_measurements": {"summary": "Against measurements on chalcogenide films and glasses, this method's mean error, and its root-mean-square error in a change, were: density 3% low and 4% (32 cases, and 1 with no value); Young's modulus 14% low and 20% (32 cases); index 7% high and 11% (18 cases); dielectric constant κ 4% high and 24% (8 cases, and 2 with no value); Tauc gap 22% low and 29% (27 cases). Over amorphous materials of all sorts, they were 1% high and 2% for 50 bond lengths, and 1% high and 13% for 53 coordination numbers. Between like materials the Tauc gap did no better than predicting no change. There were too few cases to judge dielectric constant κ. No formation energy or thermal conductivity was compared.", "properties": {"density": {"bar": "met", "least_change_taken_as_resolved": "10%"}, "Young's modulus": {"bar": "missed, with an error in a change of 20%, against a bar of 13% and 44% for predicting no change", "least_change_taken_as_resolved": "22%"}, "refractive index": {"bar": "missed, with an error in a change of 11%, against a bar of 3.5% and 22% for predicting no change", "least_change_taken_as_resolved": "13%"}, "mean bond length": {"bar": "missed, with an error in a change of 2.7% among films, against a bar of 2% and 22% for predicting no change", "least_change_taken_as_resolved": "4%"}, "mean coordination number": {"bar": "missed, with an error in a change of 13% (15% among films), against a bar of 10% and 69% for predicting no change", "least_change_taken_as_resolved": "17%"}}, "failed": {"Tauc gap, between like materials": "an error in a change of 29%, against a bar of 9% and 24% for predicting no change"}}, "atoms_in_the_cell": {"Ga": 30, "Ge": 38, "Te": 32}, "density_g_per_cm3": 5.391, "youngs_modulus_gpa": 54.387, "mean_coordination": 3.56, "mean_bond_length_angstrom": 2.581, "formation_energy_ev_per_atom": -0.067, "bulk_modulus_gpa": 34.295, "shear_modulus_gpa": 22.007, "failures": [], "structure_from_the_learned_potential": {"cubic_cell_side_angstrom": 14.023, "positions_angstrom": {"Ga": [[3.321, 5.197, 0.644], [8.119, 6.74, 0.511], [6.971, 4.486, 11.404], [8.457, 0.64, 6.425], [2.681, 6.514, 8.012], [3.904, 0.417, 1.156], [5.028, 9.158, 5.814], [6.19, 8.982, 9.699], [9.841, 10.981, 6.468], [11.043, 3.762, 4.151], [7.69, 8.613, 3.684], [6.403, 5.109, 4.335], [1.333, 4.831, 11.131], [1.719, 3.23, 5.943], [3.305, 8.022, 12.164], [13.732, 9.056, 10.349], [10.428, 13.731, 10.095], [11.215, 11.911, 2.91], [2.249, 13.756, 11.765], [8.937, 0.446, 4.074], [3.332, 2.499, 8.875], [1.029, 13.639, 4.667], [8.776, 1.747, 0.054], [13.969, 1.324, 1.808], [13.577, 7.108, 13.464], [2.506, 11.791, 13.174], [1.635, 10.058, 3.17], [6.873, 11.399, 9.961], [13.087, 4.936, 3.529], [9.904, 7.322, 10.178]], "Ge": [[8.035, 10.755, 4.752], [10.873, 0.478, 13.677], [9.563, 1.997, 9.854], [13.541, 8.956, 3.693], [11.975, 8.978, 13.787], [11.697, 12.044, 5.327], [0.068, 6.813, 4.706], [1.787, 13.91, 2.32], [10.333, 12.574, 12.215], [11.184, 1.343, 3.701], [12.564, 5.155, 7.934], [12.713, 0.21, 5.241], [7.145, 2.16, 10.44], [1.098, 2.84, 9.728], [12.413, 1.354, 7.329], [4.555, 5.689, 2.759], [6.99, 10.662, 0.034], [10.979, 3.488, 11.17], [11.696, 5.643, 10.189], [5.349, 1.16, 9.019], [13.355, 10.345, 5.745], [7.879, 1.908, 2.391], [1.855, 3.825, 13.322], [11.664, 9.614, 2.168], [0.192, 0.9, 10.909], [11.928, 14.011, 1.795], [3.769, 9.025, 3.722], [12.456, 1.916, 12.401], [13.179, 9.093, 7.889], [10.074, 2.122, 7.51], [13.697, 6.641, 11.111], [3.48, 4.319, 7.216], [0.173, 6.915, 7.23], [13.755, 3.023, 0.11], [6.101, 1.126, 6.646], [13.945, 3.185, 7.637], [7.903, 12.05, 12.172], [4.699, 0.066, 4.83]], "Te": [[3.624, 5.959, 10.545], [2.599, 0.783, 6.464], [10.545, 8.67, 7.753], [12.46, 5.197, 0.927], [5.229, 2.075, 2.724], [8.765, 12.631, 8.281], [5.777, 4.811, 13.716], [2.794, 6.701, 4.568], [10.267, 4.599, 6.603], [4.464, 12.851, 9.841], [7.001, 7.28, 5.824], [5.991, 11.569, 6.134], [10.011, 7.707, 2.883], [1.789, 11.271, 5.637], [2.051, 7.616, 0.437], [3.887, 8.896, 8.132], [2.124, 10.095, 11.099], [5.821, 8.753, 12.366], [4.672, 11.878, 0.747], [0.834, 11.676, 1.245], [7.464, 6.48, 9.543], [12.916, 13.459, 9.098], [9.625, 8.512, 12.574], [8.611, 4.398, 2.952], [3.516, 1.796, 12.862], [8.511, 12.264, 2.649], [5.618, 8.098, 1.992], [6.031, 3.804, 6.604], [6.934, 0.538, 12.561], [9.219, 4.216, 13.008], [1.12, 3.277, 3.398], [12.564, 10.975, 12.128]]}}, "structure_relaxed_by_dft": {"cubic_cell_side_angstrom": 14.014, "positions_angstrom": {"Ga": [[3.298, 5.171, 0.662], [8.14, 6.726, 0.534], [7.002, 4.446, 11.457], [8.45, 0.598, 6.397], [2.732, 6.555, 7.986], [3.933, 0.413, 1.168], [5.055, 9.179, 5.847], [6.262, 8.949, 9.72], [9.819, 10.936, 6.396], [11.004, 3.768, 4.089], [7.696, 8.619, 3.657], [6.401, 5.15, 4.461], [1.341, 4.843, 11.081], [1.795, 3.27, 5.914], [3.303, 7.996, 12.172], [13.667, 9.113, 10.346], [10.457, 13.706, 10.055], [11.225, 11.921, 2.837], [1.862, 13.839, 12.13], [8.907, 0.414, 4.046], [3.337, 2.439, 8.916], [0.969, 13.658, 4.685], [8.71, 1.715, 0.047], [14.0, 1.271, 1.763], [13.612, 7.121, 13.429], [2.53, 11.77, 13.221], [1.65, 10.027, 3.195], [6.939, 11.381, 9.886], [13.072, 4.91, 3.528], [9.939, 7.326, 10.099]], "Ge": [[8.001, 10.795, 4.664], [10.816, 0.477, 13.662], [9.562, 1.981, 9.832], [13.535, 8.933, 3.704], [11.982, 8.951, 13.792], [11.645, 12.036, 5.274], [0.04, 6.79, 4.721], [1.846, 13.898, 2.358], [10.315, 12.566, 12.178], [11.102, 1.355, 3.606], [12.597, 5.153, 7.904], [12.614, 0.237, 5.198], [7.15, 2.12, 10.406], [1.092, 2.803, 9.74], [12.426, 1.392, 7.299], [4.516, 5.62, 2.846], [7.057, 10.585, 0.029], [10.956, 3.519, 11.143], [11.726, 5.65, 10.149], [5.368, 1.089, 9.0], [13.325, 10.374, 5.718], [7.801, 1.915, 2.399], [1.791, 3.858, 13.31], [11.648, 9.605, 2.167], [0.039, 0.957, 10.934], [11.957, 13.993, 1.737], [3.794, 8.964, 3.752], [12.359, 1.954, 12.407], [13.158, 9.124, 7.856], [10.067, 2.131, 7.477], [13.725, 6.696, 11.06], [3.544, 4.318, 7.272], [0.198, 6.941, 7.24], [13.709, 3.021, 0.12], [6.104, 1.124, 6.63], [14.001, 3.203, 7.604], [7.902, 11.976, 12.121], [4.663, 0.157, 4.773]], "Te": [[3.649, 5.962, 10.524], [2.583, 0.783, 6.488], [10.542, 8.572, 7.613], [12.454, 5.233, 0.899], [5.144, 2.219, 2.677], [8.8, 12.565, 8.235], [5.796, 4.771, 13.777], [2.753, 6.667, 4.648], [10.284, 4.618, 6.592], [4.608, 12.71, 9.714], [7.036, 7.363, 5.892], [5.949, 11.618, 6.063], [10.055, 7.694, 3.005], [1.782, 11.275, 5.639], [2.068, 7.634, 0.464], [3.916, 8.943, 8.182], [2.123, 10.094, 11.144], [5.836, 8.66, 12.383], [4.717, 11.829, 0.8], [0.832, 11.66, 1.285], [7.474, 6.43, 9.57], [12.948, 13.46, 9.03], [9.664, 8.445, 12.538], [8.514, 4.439, 2.953], [3.429, 1.802, 12.845], [8.515, 12.27, 2.529], [5.603, 8.026, 1.996], [6.118, 3.816, 6.722], [6.881, 0.501, 12.506], [9.236, 4.226, 13.041], [1.167, 3.301, 3.376], [12.574, 11.034, 12.199]]}}, "run_times": ["melt and quench on a learned NEP in LAMMPS, and an anneal on PET-MAD-S 1.6, 6 runs (100 atoms): 1,274 to 1,743 s each on 4 vCPUs (AMD EPYC).", "r²SCAN+rVV10 relaxation in VASP, 6 runs (100 atoms): 305 to 872 s each on 16 vCPUs (AMD EPYC, Intel Xeon).", "r²SCAN response to a field in VASP, with no result, 3 runs: 59 to 101 s each on 16 vCPUs (AMD EPYC, Intel Xeon).", "r²SCAN+rVV10 elastic constants in VASP, 6 runs (100 atoms): 583 to 1,127 s each on 16 vCPUs (AMD EPYC, Intel Xeon).", "HSE06 levels in VASP, 4 runs (100 atoms): 155 to 249 s each on 16 vCPUs (AMD EPYC).", "r²SCAN optical spectrum in VASP, 4 runs (100 atoms): 338 to 439 s each on 16 vCPUs (AMD EPYC).", "r²SCAN response to a field in VASP (100 atoms): 2,379 s on 16 vCPUs (AMD EPYC).", "r²SCAN+rVV10 force constants in VASP (100 atoms): 616 s on 16 vCPUs (AMD EPYC)."]}